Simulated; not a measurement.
{"formula": "BaFeTeO6", "space_group": "P312", "property": "magnetic ground state among collinear orders", "method": {"name": "r²SCAN+U (U = 2.5 eV on Fe)", "program": "dft", "known_error": "On oxides and halides with a U in our tests, it told rightly whether a magnet has a net moment or is an antiferromagnet in 158 of 184, missed measured ordered moments by 0.3 μB on average, and gave an order to 10 of 11 that really have none. Its competing phases and elements may have used any of our builds. Put on one zero, their energies agreed within 0.13 meV per atom in nine of ten, but about one magnetic run in fifty ended in another state."}, "notes": ["The moments are spins alone, and a site's is that within a sphere whose radius is about 0.4 of its atom's shortest bond.", "The values with spin–orbit coupling rest on a further run, with no atom moved and the spins started along c. All the others leave it out.", "In our tests on oxides, the gap in r²SCAN with a U missed measured ones by 0.5 eV on average, and was about as often too wide as too narrow."], "caution": "Some of these results are doubtful; see the notes after them.", "structure": {"cell": {"a": 5.182, "c": 5.787}, "sites": [["Ba", "1a", 0, 0, 0], ["Fe", "1d", "1/3", "2/3", 0.5], ["Te", "1f", "2/3", "1/3", 0.5], ["O", "6l", -0.0037, 0.3862, 0.6893]], "relaxed_in": "r²SCAN+U (U = 2.5 eV on Fe)", "starting_structure": "a calculated one from the Alexandria database"}, "values": {"magnetic_order": "ferromagnetic", "kind_of_order_is_decided_in_this_method": false, "net_moment_μB_per_formula_unit": 4.0, "magnetisation_T": 0.35, "site_moments_μB": {"Fe": 3.41, "O": [0.09, 0.03, -0.03]}, "with_spin_orbit": {"sizes_of_spin_moments_μB": {"Fe": 3.41}, "net_spin_moment_μB_per_formula_unit": 4.0}, "without_it_on_the_same_k_points": {"sizes_of_spin_moments_μB": {"Fe": 3.41}, "net_spin_moment_μB_per_formula_unit": 4.0}, "list_of_orders_from_another_structure_or_filling": [{"order": "parallel spins", "energy_meV_per_magnetic_atom": 0}, {"order": "spins opposed in none of the Fe–Fe pairs at 5.13 Å and all at 5.79 Å", "energy_meV_per_magnetic_atom": 0.4}, {"order": "spins opposed in half of the Fe–Fe pairs at 5.13 Å and none at 5.79 Å", "energy_meV_per_magnetic_atom": 6.1}, {"order": "spins opposed in all of the Fe–Fe pairs at 5.13 Å and none at 5.79 Å", "energy_meV_per_magnetic_atom": 7.8}]}, "ground_state": {"method": "r²SCAN+U", "program": "dft", "energy_above_hull_meV_per_atom": 13}, "notes_on_the_results": {"notes": ["By their coarse meshes of k-points, the list's energies can be several meV off.", "The runs in the list of orders had another structure, spin state or filling of the orbitals than the ground state, so their energies don't measure the coupling of its spins.", "In r²SCAN the crystal comes out antiferromagnetic instead.", "The magnetic order is undecided, since the lowest states are too close to rank with confidence. One of them has opposed spins and no net moment, and the values are for another.", "This is the lowest state found from 13 collinear starts. The list's distances and energies, per Fe, are from rougher runs with fewer k-points, on one structure close to the final one. With the two compared states relaxed and with the full k-points, the best other state lies 0.4 meV per Fe higher. In the rougher runs, an opposed order at +0.4 meV per Fe has a gap in r²SCAN+U that is 0.10 eV wider than parallel spins'. The list leaves out further states, from +7.9 up.", "Parallel spins gain 85 meV per Fe on leaving the crystal's symmetry, under which the electrons share a degenerate level's orbitals equally. That comes from filling some of those orbitals rather than others, together with the distortion, and mostly from the filling if the atoms hardly move.", "A distortion to a lower symmetry strains the crystal by up to 2.6% and shifts atoms by up to 0.08 Å, which is averaged out in the structure that is given. Before that averaging, Fe has 6 O (2 at 1.88, 2 at 1.91 and 2 at 2.08 Å).", "The electrons with a U may settle in several states, and this is the lowest that a search found in this cell."]}}